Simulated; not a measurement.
{"formula": "La2O2(SO4)", "space_group": "C2/c", "property": "sound speeds, the Debye temperature, and rough estimates of the thermal conductivity", "method": {"name": "Christoffel's equation for sound, starting from the crystal as relaxed in LDA", "program": "dft", "run_in": "LDA", "by_quantity": ["Debye temperature, longitudinal speed of sound, transverse speed of sound: LDA, from the elastic constants"], "in_general": "The elastic constants, from strained cells in the ground state's own method, give the speeds and the Debye temperature. Cahill's model gives the conductivity of a glass, and Slack's formula a rough one for the crystal, with no scattering calculated and the anharmonicity guessed from Poisson's ratio. In our test on 51 measured crystals, with r²SCAN's elastic constants, Slack's was typically off by a factor of 2.6, either way. The ground state's own program gives the stresses. Our own scripts fit the elastic constants to them, and apply the published formulas."}, "structure": {"cell": {"a": 14.198, "b": 4.21, "c": 8.218, "beta": 106.9}, "sites": [["La", "8f", 0.1665, 0.0066, 0.0834], ["S", "4e", 0, 0.4467, 0.25], ["O", "8f", 0.0012, 0.2395, 0.3968], ["O", "8f", 0.0899, 0.3573, 0.7933], ["O", "8f", 0.2468, 0.4871, 0.6233]], "relaxed_in": "LDA", "starting_structure": "a calculated one from the Materials Project"}, "values": {"longitudinal_sound_speed_of_a_polycrystal_in_km/s": 5.7, "shear_sound_speed_of_a_polycrystal_in_km/s": 2.83, "Debye_mean_of_the_sound_speeds_in_km/s": 3.16, "highest_sound_speed_in_any_direction_in_km/s": 5.96, "lowest_sound_speed_in_any_direction_in_km/s": 2.39, "acoustic_impedance_of_a_polycrystal_in_MRayl": 32.7, "Debye_temperature_from_the_elastic_constants_in_K": 400, "least_lattice_thermal_conductivity_at_300_K_by_Cahill's_model_in_W/(m_K)": 0.99, "lattice_thermal_conductivity_at_300_K_by_Slack's_formula_in_W/(m_K)": 2.4}, "notes_on_the_results": {"notes": ["Sound, from the elastic constants by the DFT code's LDA: in a polycrystal 5.70 km/s lengthwise and 2.83 in shear, from a bulk modulus of 125 GPa, a shear modulus of 46.0 GPa and a density of 5.74 g/cm³. Its acoustic impedance is 32.7 MRayl.", "The three waves' speeds in km/s are 5.58, 2.88 and 2.56 along a; 5.66, 3.46 and 2.51 along b; 5.62, 3.46 and 3.10 along c. Over all directions they range from 2.39 to 5.96.", "Debye temperature: 400 K, from a mean speed of 3.16 km/s, which is over the single crystal's directions and weights the slowest waves most.", "Cahill's model gives 0.99 W/(m K) at 300 K for the conductivity that its lattice would have as a glass, which is roughly the least that it could have.", "Slack's formula gives 2.4 W/(m K) at 300 K, for 18 atoms in the primitive cell and a Grüneisen parameter of 2.02, which is only guessed from Poisson's ratio, 0.34. No scattering of phonons was calculated."]}, "run_times": {"this_calculation": ["LDA relaxation in a fixed cell for the elastic constants, 9 runs (18 atoms, 96 k-points): from 9 s (5 steps) to 46 s (6 steps) on 16 vCPUs, summing to 3.0 min."]}}